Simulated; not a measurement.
{"formula": "TaCl5", "space_group": "C2/m", "property": "relaxed structure and ground state", "method": {"name": "r²SCAN+D4", "program": "dft", "in_general": "The crystal is relaxed with density functional theory in a plane-wave PAW code, using r²SCAN+D4, with spin. That is r²SCAN, a meta-GGA functional, with the D4 correction for dispersion forces. DFT starts from a learned potential's guess (PET-MAD or PET-OMat) where that lies near the starting structure, and from the starting structure too where the guess goes far. A few collinear magnetic orders are tried wherever a moment survives, and the relaxation keeps the starting symmetry unless such an order lowers it. All this is at 0 K, for perfectly ordered crystals, without zero-point energy, spin–orbit coupling or a Hubbard U. D4 adds an attraction between pairs of atoms, whose strength goes by their elements, their numbers of neighbours and their estimated charges, and a term for triples. For many elements the pairs' strength can change abruptly with the number of neighbours, which put steps of up to 40 meV per atom in the energies of their measured crystals as we scaled the cells. Such steps turned up with Be, Na, Mg, K, Ca, Cr, Mn, Fe, Co, Ni, Rb, Sr, Tc, Ru, Pd, In, Sn, Cs, Ba, Eu, Re, Os, Tl and Pb, though seldom with some of them. Smaller ones, of up to about 7 meV per atom, also turned up with some of the other elements, most often Mo and W."}, "values": {"volume_Å3_per_atom": 27.16, "density_g_per_cm3": 3.65, "formation_energy_eV_per_atom": -1.648, "band_gap_eV": 3.08, "least_direct_gap_eV": 3.09, "magnetic_order": "none"}, "structure": {"cell": {"a": 18.523, "b": 17.899, "c": 5.899, "beta": 90.58}, "sites": [["Ta", "4g", 0, 0.1101, 0], ["Ta", "8j", 0.1668, 0.3898, 0.481], ["Cl", "4i", 0.0513, 0, 0.224], ["Cl", "4i", 0.282, 0, 0.7396], ["Cl", "4i", 0.3845, 0, 0.2989], ["Cl", "8j", 0.0552, 0.1906, 0.2411], ["Cl", "8j", 0.0661, 0.4023, 0.2491], ["Cl", "8j", 0.1007, 0.0976, 0.7748], ["Cl", "8j", 0.1116, 0.3096, 0.7197], ["Cl", "8j", 0.222, 0.3095, 0.2426], ["Cl", "8j", 0.2325, 0.0976, 0.2876]], "relaxed_in": "r²SCAN+D4", "starting_structure": "a measured one from the Crystallography Open Database", "before_relaxation": {"space_group": "C2/m", "cell": {"a": 18.278, "b": 17.766, "c": 5.85, "beta": 90.62}, "sites": [["Ta", "4g", 0, 0.1106, 0], ["Ta", "8j", 0.1667, 0.3893, 0.4772], ["Cl", "4i", 0.052, 0, 0.225], ["Cl", "4i", 0.2806, 0, 0.7446], ["Cl", "4i", 0.3858, 0, 0.3014], ["Cl", "8j", 0.056, 0.1915, 0.2408], ["Cl", "8j", 0.0651, 0.4019, 0.244], ["Cl", "8j", 0.1021, 0.0974, 0.7735], ["Cl", "8j", 0.1109, 0.3089, 0.7155], ["Cl", "8j", 0.2226, 0.3087, 0.2389], ["Cl", "8j", 0.2316, 0.0976, 0.2893]]}}, "measured": ["Measured at 193 K: a = 18.278 Å, b = 17.766 Å, c = 5.850 Å and β = 90.62° (Rabe and Müller, Zeitschrift für Kristallographie - New Crystal Structures 215, 1, 2000; COD 8101222). The relaxed volume is 3.0% larger. In the measured cell, the relaxed fractional coordinates put every atom within 0.04 Å of its measured place."], "notes_on_the_results": {"notes": ["Relaxed TaCl₅: space group C2/m, 36 atoms in the primitive cell, 27.16 Å³ per atom, 3.65 g/cm³", "Neighbours: Ta1 and Ta2 have 6 Cl at 2.26 to 2.55 Å [TaCl₆ octahedron, uneven bonds, angles 79 to 101°]. Cl1, Cl2 and Cl3 have 2 Ta at 2.55 Å (101° apart). Cl4, Cl5, Cl6, Cl7, Cl8 and Cl9 have 1 Ta at 2.26 to 2.31 Å. The shortest Ta–Ta distance is 3.94 Å.", "The strongest bonds, judged by their lengths, form separate Ta₂Cl₁₀ groups, and the shortest contact between those is Cl–Cl at 3.64 Å.", "Formation energy: −1.648 eV per atom, from bcc Ta (space group Im-3m) and Cl₂ molecules.", "Magnetism: no moments survive from a start with parallel spins.", "Band gap (r²SCAN+D4): 3.08 eV, indirect, from Γ to the zone-boundary point k = (1, 0, 0). The least direct gap is 3.09 eV, at Γ. Here k is in the reciprocal axes of the conventional cell."]}, "run_times": {"this_calculation": ["The learned potential PET-MAD, first guess at the structure, which DFT may not use (36 atoms): 17 s on 4 vCPUs (AMD EPYC).", "r²SCAN+D4 single point (36 atoms, 12 k-points, spin-polarised): 13 s on 16 vCPUs (AMD EPYC).", "r²SCAN+D4 relaxation, 2 runs (36 atoms): 14 s (12 k-points, 7 steps) and 24 s (48 k-points, 2 steps) on 16 vCPUs (AMD EPYC).", "r²SCAN+D4 single point with band energies, 3 runs (36 atoms, 12 k-points): from 12 s (bands at 20 k-points) to 34 s (bands at 24 k-points) on 16 vCPUs, summing to 71 s.", "Together these used 34 vCPU-minutes."]}}